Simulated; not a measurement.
{"formula": "BaLa4Se5", "space_group": "C2/m", "property": "plasma frequency and Fermi velocity", "method": {"name": "r²SCAN+rVV10", "program": "The DFT code and BoltzTraP2 26.3.1", "known_error": "In our tests on 28 metals, its plasma frequencies missed the measured ones by 13% in the median and were mostly too high, most of all in the magnets Fe and FeSn, at 1.7 and 2.6 times the measured."}, "notes": ["BoltzTraP2 interpolated the bands from 4147 irreducible k-points. The sums over the Fermi surface are at 300 K, without spin–orbit coupling. The plasma frequency is Drude's, unscreened. All electrons are taken to have one mean free path λ, which isn't calculated. Correlations that make electrons heavier are left out."], "values": {"plasma_frequency_eV": 3.86, "rms_fermi_velocity_1e5_m_per_s": 5.7, "resistivity_times_mean_free_path_1e-16_ohm_m2": 19.4, "lowest_plasma_frequency_eV": 3.26, "highest_plasma_frequency_eV": 4.31, "resistivity_times_mean_free_path_along_best_axis_1e-16_ohm_m2": 16.5, "resistivity_times_mean_free_path_along_worst_axis_1e-16_ohm_m2": 25.6}, "structure": {"cell": {"a": 14.492, "b": 4.352, "c": 10.692, "beta": 119.53}, "sites": [["Ba", "2a", 0, 0, 0], ["La", "4i", 0.1996, 0, 0.7899], ["La", "4i", 0.4037, 0, 0.5992], ["Se", "2c", 0, 0, 0.5], ["Se", "4i", 0.202, 0, 0.3101], ["Se", "4i", 0.3902, 0, 0.1031]], "relaxed_in": "r²SCAN+rVV10", "starting_structure": "a calculated one from the Alexandria database"}, "ground_state": {"method": "r²SCAN+rVV10", "program": "dft", "energy_above_hull_meV_per_atom": 27, "magnetic_order": "none"}, "notes_on_the_results": {"notes": ["The plasma frequency is 4.31 eV along b, 3.93 at 6° from a and 3.26 at 6° from the normal to the ab plane, with a root mean square of 3.86. On their own k-mesh, these sums have 0.51 states per eV and atom at the Fermi level.", "The resistivity times λ is 16.5 × 10⁻¹⁶ Ω m² along b, 18.3 at 7° from a and 25.6 at 7° from the normal to the ab plane, with a harmonic mean of 19.4."]}, "run_times": {"this_property": ["r²SCAN+rVV10 single point with band energies, 11 runs (10 atoms, 144 k-points): from 13 s (bands at 85 k-points) to 68 s (bands at 1,382 k-points) on 16 vCPUs (AMD EPYC), summing to 7.8 min.", "BoltzTraP2, band interpolation and Boltzmann transport, 4 runs (10 atoms, 5 bands): from 5 s (85 irreducible k-points) to 16 s (1,528 irreducible k-points) on 4 vCPUs (AMD EPYC), summing to 32 s.", "BoltzTraP2, band interpolation and Boltzmann transport (10 atoms, 5 bands, 4,147 irreducible k-points): 37 s on 32 vCPUs (AMD EPYC).", "Together these used 2.4 vCPU-hours."]}}